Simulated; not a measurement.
{"formula": "Cs2YScTe4", "space_group": "P2/m", "property": "band gap", "method": {"name": "HSE06, without phonons or spin–orbit coupling, but for the values that name the coupling", "program": "dft", "known_error": "In our tests on 150 semiconductors to which it gave 1 to 4 eV, HSE06 missed the measured gap by 0.3 eV on average, and was up to about 1 eV too narrow in ionic ones."}, "notes": ["The change that spin–orbit coupling makes to the gap is from HSE06 made self-consistent with it.", "In our tests on 16 gaps under 4 eV, HSE06 with the coupling was 0.2 eV narrower than measured on average, and it can be 1 eV narrower in an ionic crystal.", "Coordinates of k are in the reciprocal axes of the conventional cell."], "structure": {"cell": {"a": 7.647, "b": 4.41, "c": 9.184, "beta": 106.07}, "sites": [["Cs", "1a", 0, 0, 0], ["Cs", "1e", 0.5, 0.5, 0], ["Y", "1f", 0, 0.5, 0.5], ["Sc", "1g", 0.5, 0, 0.5], ["Te", "2m", 0.24, 0, 0.6891], ["Te", "2n", 0.2819, 0.5, 0.3158]], "relaxed_in": "r²SCAN+rVV10", "starting_structure": "a calculated one from the Alexandria database"}, "values": {"band_gap_eV": 1.71, "gap_type": "direct", "valence_top_at": "Γ", "conduction_bottom_at": "Γ", "least_direct_gap_eV": 1.71, "band_gap_with_spin_orbit_eV": 1.4, "least_direct_gap_with_spin_orbit_eV": 1.4}, "ground_state": {"method": "r²SCAN+rVV10", "program": "dft", "energy_above_hull_meV_per_atom": 9, "band_gap_eV": 1.27, "band_gap_with_spin_orbit_eV": 0.99, "magnetic_order": "none"}, "notes_on_the_results": {"notes": ["The conduction bands are as low at the zone-boundary point k = (0.5, 0.5, −0.5), to within 0.01 eV."]}, "run_times": {"this_property": ["HSE06 single point with band energies, 2 runs (8 atoms): 6 s (12 k-points, bands at 1 k-point) and 15 s (48 k-points, bands at 3 k-points) on 16 vCPUs (AMD EPYC).", "HSE06+SOC single point with band energies (8 atoms, 12 k-points, bands at 1 k-point): 23 s on 16 vCPUs (AMD EPYC).", "Together these used 12 vCPU-minutes."]}}